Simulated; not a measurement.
{"formula": "CaCoSi2", "space_group": "Cmcm", "property": "relaxed structure and formation energy", "method": {"name": "r²SCAN", "program": "dft", "known_error": "On alloys and other crystals with few anions or none in our tests, it missed measured formation enthalpies by 0.05 eV per atom and volumes by 1.5% on average. Its competing phases and elements may have used any of our builds. Put on one zero, their energies agreed within 0.13 meV per atom in nine of ten, but about one magnetic run in fifty ended in another state."}, "notes": ["The hull is built from a list of measured and predicted phases of these elements, in the same method. Most of those were relaxed by a learned potential and then loosely by DFT, which in a few left the potential's cell as it was.", "In our tests the cohesive energies of 22 transition metals missed by 0.4 eV per atom on average, and a compound carries its elements' errors in proportion.", "The states at the Fermi level are averaged over about 0.1 eV.", "The formation energy is relative to fcc Ca, ferromagnetic fcc Co (lower in r²SCAN than its usual form) and diamond Si.", "r²SCAN puts the magnetic metals Cr, Fe and Co too low in energy beside many of their compounds, so one that has been made can seem unstable, most of all where that element is among its competing phases. In our tests, the formation energies of CoSb, Co₂P, Zr₂Co, HfCo₂, FeGe, FeSi and Cr₃Si lay about 0.1 to 0.2 eV per atom above measured ones, but those of Pt's alloys with Cr or Fe (CrPt₃, FePt, FePt₃ and Fe₃Pt) lay about as far below."], "caution": "Some of these results are doubtful; see the notes after them.", "structure": {"cell": {"a": 3.788, "b": 10.711, "c": 6.468}, "sites": [["Ca", "4c", 0, 0.0539, 0.25], ["Co", "4c", 0, 0.7839, 0.25], ["Si", "8f", 0, 0.3244, 0.0582]], "relaxed_in": "r²SCAN", "before_relaxation": {"source": "a guess, made by putting other elements into a known structure and scaling its cell", "space_group": "Cmcm", "cell": {"a": 3.844, "b": 9.453, "c": 7.264}, "sites": [["Ca", "4c", 0, 0.0609, 0.25], ["Co", "4c", 0, 0.7817, 0.25], ["Si", "8f", 0, 0.348, 0.0487]]}}, "values": {"formation_energy_eV_per_atom": -0.516, "energy_above_hull_meV_per_atom": 28, "cohesive_energy_eV_per_atom": 4.55, "band_gap_eV": 0.0, "states_at_fermi_level_per_eV_per_atom": 0.35, "unenhanced_sommerfeld_coefficient_mJ_per_K2_per_mol_of_atoms": 0.82, "density_g_per_cm3": 3.93, "volume_Å3_per_atom": 16.4, "magnetic_order": "none", "dimensions_of_bonding": 3, "is_polar": false, "nearest_neighbours_Å": {"Co–Si": 2.31, "Ca–Co": 2.89}, "neighbours": {"Ca": "3 Co (1 at 2.89 and 2 at 3.11 Å), 10 Si (4 at 3.04, 2 at 3.15 and 4 at 3.34 Å) and 2 Ca at 3.43 Å", "Co": "6 Si at 2.31 Å and 3 Ca (1 at 2.89 and 2 at 3.11 Å)", "Si": "3 Co at 2.31 Å, 3 Si (1 at 2.48 and 2 at 2.59 Å) and 5 Ca (2 at 3.04, 1 at 3.15 and 2 at 3.34 Å)"}, "shortest_distances_of_other_pairs_Å": {"Co–Co": 3.79}, "lowest_mixture_of_other_formulas": [{"formula": "CaSi", "space_group": "Cmcm", "share_of_atoms": 0.5, "formation_energy_eV_per_atom": -0.609, "structure_is_from": "the Materials Project"}, {"formula": "CoSi", "space_group": "P2_13", "share_of_atoms": 0.5, "formation_energy_eV_per_atom": -0.479, "structure_is_from": "the Materials Project"}], "energy_above_that_mixture_meV_per_atom": 28}, "notes_on_the_results": {"notes": ["DFT reaches this structure both by itself and after a learned potential has taken the relaxation's first steps. No distortion of lower symmetry was looked for, except any that an order of spins or orbitals brings, so the crystal may be unstable against one.", "The crystal's relaxation moved far from the starting structure.", "Another structure of this formula, one from Alexandria in space group P2_1/m, lies 11 meV per atom below the crystal. That structure has a formation energy of −0.527 eV per atom and 16.4 Å³ per atom, and is listed with 8 atoms in its primitive cell. On its own mesh of k-points, that structure's gap is zero in r²SCAN.", "No lower state came from starting with parallel or opposed spins."]}, "run_times": {"relaxation_and_ground_state": ["The learned potential PET-OMat, first guess at the structure, which DFT may not use (8 atoms): 13 s on 4 vCPUs (AMD EPYC).", "r²SCAN single point, 9 runs (8 atoms): from 6 s (240 k-points, light settings) to 32 s (240 k-points, spin-polarised, light settings) on 4 vCPUs, summing to 2.7 min.", "r²SCAN single point, 4 runs (16 atoms, spin-polarised, light settings): from 6 s (120 k-points) to 19 s (144 k-points) on 16 vCPUs (AMD EPYC), summing to 52 s.", "r²SCAN relaxation, 2 runs (8 atoms): 7 s (300 k-points, 5 steps) and 29 s (750 k-points, 4 steps) on 16 vCPUs.", "r²SCAN relaxation, 2 runs (8 atoms, 120 k-points): 10 s (2 steps) and 17 s (8 steps) on 4 vCPUs (Intel Xeon).", "r²SCAN single point with band energies (8 atoms, 384 k-points, bands at 284 k-points): 6 s on 16 vCPUs (AMD EPYC).", "Together these used 38 vCPU-minutes."]}}